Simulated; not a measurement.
{"formula": "SrLaRh5As2", "space_group": "P4/mmm", "property": "optical response and colour of a metal", "method": {"name": "r²SCAN", "program": "dft", "known_error": "In our tests on 21 metals, its reflectance near 633 nm missed the measured one by 4 percentage points in the median, but by 19 to 28 in copper, TiN and AuAl₂, and in an earlier test by 38 in VN."}, "notes": ["The spectrum is that of independent particles, without local fields or spin–orbit coupling. The free electrons' damping isn't calculated, but taken as 0.1 eV. The transitions between bands are smeared by 0.1 eV, and their lifetimes, which would smooth peaks and dips, are left out.", "A reflectance is a flat surface's at normal incidence, and the colour is that of its mirror reflection in daylight. They and ε are means over polarisations. The film is free-standing and has that mean ε, and the sunlight is AM1.5G. The sphere is far smaller than the wavelength, and a value for a range is a mean over photon energy.", "r²SCAN misplaces the f levels of La, so the transitions from or to them are unreliable.", "The lowest plasmon is taken as the first energy at which ε₁ rises through zero with an ε₂ under 2, or under 5 if that zero is sharp. The strongest peak of energy loss can lie far higher. Over 8 eV ε₁ often grazes zero, so the plasmon can be many eV wide, and another zero could have counted. Its energy hasn't been tested against measurement."], "values": {"unscreened_plasma_energy_of_free_electrons_eV": 3.72, "least_unscreened_plasma_energy_over_polarisations_eV": 3.32, "polarisation_of_plasmon_and_onset": "across c", "lowest_plasmon_eV": 12.84, "interband_onset_eV": null, "reflectance_percent": {"450 nm": 47, "550 nm": 55, "633 nm": 60, "650 nm": 60}, "permittivity_at_633_nm": {"ε1": -6.3, "ε2": 19}, "interband_ε2": {"0.5 eV": 39, "0.75 eV": 31, "1 eV": 49, "1.25 eV": 39, "1.5 eV": 29, "2 eV": 18, "3 eV": 8.9, "5 eV": 6.8}, "plasmonic_quality_−ε1/ε2_at_633_nm": 0.33, "colour_CIELAB": {"L*": 79, "a*": 1, "b*": 9, "C*": 9}, "sunlight_absorbed_by_an_opaque_piece_percent": 41, "daylight_through_a_10_nm_film_percent": 29, "width_of_hyperbolic_range_eV": 0.0, "absorption_of_a_small_sphere_in_water_um2_per_um3": {"400 to 700 nm": 21, "700 to 1350 nm": 4.4}, "mean_interband_ε2_from_800_to_2500_nm": 38}, "structure": {"cell": {"a": 4.236, "c": 9.269}, "sites": [["Sr", "1a", 0, 0, 0], ["La", "1b", 0, 0, 0.5], ["Rh", "1d", 0.5, 0.5, 0.5], ["Rh", "4i", 0, 0.5, 0.272], ["As", "2h", 0.5, 0.5, 0.1579]], "relaxed_in": "r²SCAN", "starting_structure": "a calculated one from the Alexandria database"}, "ground_state": {"method": "r²SCAN", "program": "dft", "energy_above_hull_meV_per_atom": 33, "magnetic_order": "none"}, "notes_on_the_results": {"notes": ["The free electrons' plasma energy is 3.72 eV (3.9 across c and 3.3 along c). The plasmon is given for light polarised across c, where the crystal conducts best. That polarisation's ε₁ first rises through zero at 0.62 eV, but with an ε₂ of 36 that is too damped to count as a plasmon. The lowest zero that is sharp, or has little loss, is the plasmon at 12.84 eV.", "Up to 8 eV, the mean ε₂ of the transitions between bands has local peaks of 48 at 1.0 eV, 9.4 at 4.3 eV and 10 at 5.6 eV. For light polarised across c, the ε₂ of the transitions between bands is already over 1 at 0.3 eV, the lowest energy that is looked at, so no onset is given. A clear window, in which it stays under 1 just above the plasmon, is looked for only where the plasmon lies under 5 eV.", "At 633 nm, depending on the polarisation, it reflects 62% across c and 54% along c, a contrast of 8 points.", "Between 0.5 and 5 eV, a small sphere of it in water absorbs with its most prominent peak at 3.65 eV, where its cross-section for each volume is 42 μm² per μm³ and ε is 0.01 + 6.5i for the polarisation that absorbs most. By 5 eV that cross-section has risen further, to 51. The sphere's plasmon needs ε₁ near −3.5 and a small ε₂.", "From 2.27 eV to 3.64 eV, ε₁ is negative for one polarisation and positive for another, and that is the widest of several such stretches. But to count as hyperbolic it has to be larger in size than ε₂ in both, and no such range is 0.05 eV wide. Within that stretch it comes nearest at 2.77 eV, where ε is −3.7 + 11i across c and 3.5 + 10i along c."]}, "run_times": {"this_property": ["r²SCAN single point with independent-particle optics (9 atoms, 384 k-points, 192-point k-mesh for the optics, 160 bands, k·p interpolation between the k-points): 86 s on 4 vCPUs (AMD EPYC)."]}}